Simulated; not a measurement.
{"formula": "Ca3BiN", "space_group": "Pm-3m", "property": "point defect", "of": {"defect": "N vacancy"}, "method": {"name": "DD-RSH-CAM supercell at one k-point, with the atoms held where r²SCAN left them after a search in PBEsol, and corrected for its size", "program": "VASP 6.6.1, with our DFT code for the band gap and the permittivities, our DFT code for the step to the valence-band top, and pydefect 0.10.1 for the correction", "known_error": "Seven anion vacancies' levels were 0.2 eV from measured ones on average. Any check of this hybrid's levels against measurement, here or in the notes, used r²SCAN's step from the supercell's highest filled level to the valence-band top. None was repeated with the hybrid's own step, which is used here. That step is calculated in our DFT code, and is taken to be the same in VASP."}, "notes": ["Charges from +3 to +1 were calculated, in a supercell of 50 atoms whose images lie 10.9 Å apart. There, at one mean-value k-point, away from Γ, VASP relaxed five defect structures with PBEsol, and then, with r²SCAN, the best at each charge that the defect held. A relaxation stops, often at its first step in the second functional, once it is predicted to gain under 4 meV more in the first or 8 meV in the second, and that gain is counted. One that runs out of steps may have up to 50 meV left. The size correction (after Kumagai and Oba) uses a static permittivity of 24.", "A shallow level's depth isn't the hybrid's own, since the model takes its mass and permittivity from the study in r²SCAN.", "The remaining notes are on the crystal's structure and ground state.", "The ground state's two gaps alone don't show whether spin–orbit coupling has inverted the bands.", "Without spin–orbit coupling, the gap in r²SCAN of a compound of Pb, Bi or Po can be far wider than the real one, as it is in PbTe and Bi₂Te₃.", "With spin–orbit coupling a gap in r²SCAN is usually too narrow, unless the bands are inverted, so it needn't be nearer the real one than the gap without."], "caution": "Some of these results are doubtful; see the notes after them.", "values": {"host_band_gap_eV": 1.08, "stable_charges": [2, 1, 0], "further_charges_may_be_stable": true, "transition_levels": [{"charges": "+2/+1", "above_valence_band_eV": 0.42, "below_conduction_band_eV": 0.66}, {"charges": "+1/0", "above_valence_band_eV": 1.08, "below_conduction_band_eV": 0.0, "kind": "shallow donor"}]}, "structure": {"cell": {"a": 4.885}, "sites": [["Ca", "3c", 0, 0.5, 0.5], ["Bi", "1a", 0, 0, 0], ["N", "1b", 0.5, 0.5, 0.5]], "relaxed_in": "r²SCAN", "starting_structure": "a measured one from the Crystallography Open Database"}, "ground_state": {"method": "r²SCAN", "program": "our DFT code", "energy_above_hull_meV_per_atom": 0, "magnetic_order": "none"}, "notes_on_the_results": {"notes": ["VASP then ran DD-RSH-CAM on two of the defect's structures and on the perfect cell, with the atoms held. Those are the states that were stable in r²SCAN or might become so, and the hybrid hasn't tested any other charge. The valence-band top is the perfect cell's highest level, moved by DD-RSH-CAM's own step from its k-point to the true top, and the gap of 1.1 eV is DD-RSH-CAM's by our DFT code. These values leave out spin–orbit coupling, which narrows the ground state's gap by 0.34 eV. The step from the perfect cell's highest filled level to the valence-band top is 0.54 eV, by two DD-RSH-CAM runs in our DFT code on r²SCAN's structures: the perfect supercell at its one k-point, and the crystal's own cell on a k-mesh. Having only one k-point shifts that level, usually downwards through the exact exchange, and counting the step from it cancels that error. DD-RSH-CAM's share of exact exchange falls from 100% at short range to 10% at long range, which is the inverse of the crystal's electronic permittivity, and is half way between at 0.4 Å.", "As the Fermi level rises through the gap, the defect's charge goes from +2 to +1, then 0. (+2/+1) lies 0.42 eV above the valence-band top and 0.66 eV below the conduction-band bottom. (+1/0) is shallow: no supercell had that charge, and a hydrogen-like model with a calculated band mass of 0.32 free-electron masses binds it by under 0.01 eV. No negative state was found to be stable in the gap.", "Counting from the valence-band top, the study from r²SCAN's energies, in HSE06's gap of 1.1 eV, has (+2/+1) at 0.52 eV; (+1/0) shallow, under 0.01 eV from the conduction-band bottom by a hydrogen-like model. That puts (+2/+1) 0.53 eV below HSE06's conduction-band bottom.", "At a charge of +2, with one unpaired electron and 65% of the atoms' spin on six Ca and two Bi, its 6 nearest Ca (at first 2.44 Å away) move about 0.15 Å outwards. At a charge of +1, its 6 nearest Ca (at first 2.44 Å away) move about 0.1 Å outwards.", "No run was made at a charge of 0, so a deeper state there isn't ruled out. No run was made at a negative charge, since the search stops where PBEsol shows no level of the defect's own for more electrons, so such a state isn't ruled out."]}, "run_times": {"this_property": ["Our DFT code, r²SCAN DFPT permittivity and Born charges with their ground state (5 atoms, 500 k-points, 2,916-point k-mesh for the density and further k-points of its own for the field's response): 71 s on 4 vCPUs (AMD EPYC).", "Our DFT code, RPA@r²SCAN dielectric matrix at one q-point with its ground state (5 atoms, 4 k-points, 1,047 empty bands, 150 eV screening cutoff): 8 s on 16 vCPUs (AMD EPYC).", "Our DFT code, DD-RSH-CAM single point (5 atoms, 128 k-points): 16 s on 16 vCPUs (AMD EPYC).", "Our DFT code, HSE06 single point (5 atoms, 128 k-points): 8 s on 16 vCPUs (AMD EPYC).", "Our DFT code, r²SCAN single point with band energies (5 atoms, 256 k-points, bands at 4 k-points): 8 s on 4 vCPUs (Intel Xeon).", "Our DFT code, r²SCAN DFPT Γ-point phonons, permittivity and Born charges with their ground state (5 atoms, 500 k-points, 2,916-point k-mesh for the density and further k-points of its own for the field's response): 59 s on 4 vCPUs (AMD EPYC 9R45).", "pydefect, finite-size charge corrections, 10 runs: 2 to 4 s each on 4 vCPUs, summing to 24 s.", "Our DFT code, DD-RSH-CAM single point of the perfect supercell for the step to the valence-band top (50 atoms, 1 k-point): 49 s on 16 vCPUs (Intel Xeon).", "Our DFT code, DD-RSH-CAM single point with band edges for the step to the valence-band top (5 atoms, 125 k-points): 19 s on 16 vCPUs (Intel Xeon).", "Its runs, timed or not, include those on the perfect crystal, and the semilocal search for the defect's structures."]}}